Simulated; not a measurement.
{"formula": "Cs2CoSe2", "space_group": "Ibam", "property": "dielectric response", "method": {"name": "r²SCAN+rVV10 finite displacements for the vibrations and the Born charges, by forces and Berry phases, and HSE06 perturbation theory for the electronic permittivity, at 0 K, in its magnetic order", "program": "dft", "known_error": "In our tests of this method on magnetic insulators in which HSE06 gave a value, most of them with a U, the electronic permittivity was typically 5% from the measured one (12 crystals, whose mean errors reached 10%), and the static one typically 7% (15, many measured at room temperature, whose mean errors reached 21%)."}, "notes": ["Perturbation theory here doesn't take r²SCAN with spin, so the electronic permittivity is HSE06's, on the same structure.", "The indices and the reflectance, at normal incidence, hold well below the gap and above the vibrations, and the polarisability is by Clausius and Mossotti's relation. A single permittivity is a mean over directions, and the single index and the reflectance follow from the mean electronic permittivity. The principal indices are listed lowest first, and the birefringence is their spread.", "Tensors have x along a and y in the plane of a and b, and a Born tensor is that of the atom at its site's listed position, with a row for each direction of the field.", "The listed frequencies are harmonic, at Γ and transverse, with each degenerate set given once. Stability away from Γ wasn't calculated.", "The remaining notes are on the crystal's structure and ground state.", "Without a U, the gap in r²SCAN+rVV10 of a compound with moments on an open d shell can be several times too narrow.", "r²SCAN+rVV10 can choose the wrong magnetic order, or give one to a crystal that really has none."], "values": {"static_permittivity": 7.28, "electronic_permittivity": 4.2, "ionic_permittivity": 3.09, "refractive_index": 2.05, "principal_refractive_indices": [1.961, 1.974, 2.202], "birefringence": 0.241, "reflectance_below_the_gap": 0.118, "electronic_polarisability_Å3_per_formula_unit": 21.1, "static_permittivity_tensor": [[7.26, 0, 0], [0, 6.43, 0], [0, 0, 8.16]], "electronic_permittivity_tensor": [[3.9, 0, 0], [0, 3.85, 0], [0, 0, 4.85]], "born_charges_e": [{"site": "Cs", "mean": 1.22, "tensor": [[1.29, 0.3, 0], [0.16, 1.24, 0], [0, 0, 1.14]]}, {"site": "Co", "mean": 1.49, "tensor": [[0.9, 0, 0], [0, 0.93, 0], [0, 0, 2.65]]}, {"site": "Se", "mean": -1.97, "tensor": [[-1.74, -0.52, 0], [-0.47, -1.71, 0], [0, 0, -2.47]]}], "infrared_active_frequencies_cm-1": [46, 55, 75, 83, 86, 92, 101, 208, 210, 215], "permittivity_that_each_adds": [0.17, 0.22, 0.54, 0.8, 0.08, 0.43, 0.02, 0.13, 0.57, 0.14], "other_optical_frequencies_cm-1": [45, 49, 51, 58, 65, 66, 69, 69, 92, 99, 101, 117, 159, 176, 183, 185, 232], "highest_polar_longitudinal_frequency_cm-1": 246}, "structure": {"cell": {"a": 7.385, "b": 14.222, "c": 6.523}, "sites": [["Cs", "8j", 0.1642, 0.3513, 0], ["Co", "4a", 0, 0, 0.25], ["Se", "8j", 0.1698, 0.0936, 0]], "relaxed_in": "r²SCAN+rVV10", "starting_structure": "a calculated one from the Materials Project"}, "ground_state": {"method": "r²SCAN+rVV10", "program": "dft", "energy_above_hull_meV_per_atom": 0, "magnetic_order": "antiferromagnetic"}, "notes_on_the_results": {"notes": ["Of the 3.09 that the ions add to the mean permittivity, 0.80 comes from the vibration at 83 cm⁻¹ (kinetic energy 49% Cs and 47% Se), 0.57 from that at 210 cm⁻¹ (69% Co and 31% Se) and 0.54 from that at 75 cm⁻¹ (45% Cs, 36% Se and 19% Co). The lowest vibration that adds 0.1 or more is at 46 cm⁻¹ (88% Cs), and adds 0.17. The polar vibrations' mean frequency, weighted by what each adds and taken over inverse squares, is 83 cm⁻¹.", "The lowest optical vibration's kinetic energy is 84% Cs and 16% Se, and the highest one's 65% Co and 35% Se.", "The structure's symmetry forbids piezoelectricity.", "For comparison, the crystal was relaxed again and calculated wholly in PBEsol, with a U of 3.32 eV on Co, without dispersion forces. Its volume there is 0.5% smaller. Its gap on the k-mesh is then 1.90 eV. That gives a mean electronic permittivity of 4.98 and a static one of 8.71, with the lowest vibration at 41 cm⁻¹. That relaxation, and any run in PBEsol with phonons or Berry phases, count in this record's times, but not in its values."]}, "run_times": {"this_property": ["r²SCAN+rVV10 finite-difference Γ-point phonons with their ground state (20 atoms, 24 k-points, spin-polarised): 4.4 min on 16 vCPUs (AMD EPYC).", "r²SCAN+rVV10 single point with Berry-phase polarisation, 11 runs (20 atoms, 40 k-points, spin-polarised): 17 s to 2.5 min each on 16 vCPUs, summing to 12 min.", "HSE06 single point (20 atoms, 8 k-points, spin-polarised): 43 s on 16 vCPUs (AMD EPYC).", "HSE06 DFPT permittivity and Born charges with their ground state (20 atoms, 8 k-points, further k-points of its own for the field's response, spin-polarised): 12 min on 32 vCPUs (Intel Xeon).", "PBEsol+U single point, 4 runs (20 atoms, spin-polarised): from 15 s (8 k-points, light settings) to 22 s (18 k-points) on 4 vCPUs (AMD EPYC), summing to 75 s.", "PBEsol+U single point (20 atoms, 64 k-points, spin-polarised): 17 s on 16 vCPUs (AMD EPYC).", "PBEsol+U search for the lowest filling of the orbitals, 2 runs (20 atoms, 4 k-points, spin-polarised, light settings): 20 to 50 s each on 4 vCPUs (AMD EPYC).", "PBEsol+U relaxation (20 atoms, 18 k-points, spin-polarised, 5 steps): 15 s on 16 vCPUs (AMD EPYC).", "PBEsol+U single point with band energies, 3 runs (20 atoms, 64 k-points, spin-polarised): from 21 s (bands at 10 k-points) to 45 s (bands at 36 k-points) on 16 vCPUs (AMD EPYC), summing to 96 s.", "PBEsol+U DFPT Γ-point phonons, permittivity and Born charges with their ground state (20 atoms, 24 k-points, further k-points of its own for the field's response, spin-polarised): 4.8 min on 16 vCPUs (AMD EPYC).", "Together these used 13 vCPU-hours."]}}